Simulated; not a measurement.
{"formula": "BeSe", "space_group": "F-43m", "property": "self-trapping of a carrier as a small polaron", "of": {"carrier": "hole"}, "method": {"name": "r²SCAN supercell at one k-point, searched from several distortions in PBEsol, with the carrier's self-interaction avoided by taking its energy from an orbital of the distorted, neutral cell and its forces from a run with a twentieth of it", "program": "VASP 6.6.1, with our DFT code for the permittivities", "known_error": "In 34 cases in oxides and halides, of which only three were free holes, it agreed with measurement on whether a carrier traps itself."}, "notes": ["A starting distortion around a single atom was calculated for Se, and for no other element.", "The remaining notes are on the crystal's structure and ground state.", "The gap in r²SCAN is typically 20 to 30% too narrow, by our tests."], "structure": {"cell": {"a": 5.162}, "sites": [["Be", "4a", 0, 0, 0], ["Se", "4c", 0.25, 0.25, 0.25]], "relaxed_in": "r²SCAN", "starting_structure": "a calculated one from the Materials Project"}, "values": {"trapping_energy_eV": 0.0}, "ground_state": {"method": "r²SCAN", "program": "our DFT code", "energy_above_hull_meV_per_atom": 0, "magnetic_order": "none"}, "notes_on_the_results": {"notes": ["The supercell has 54 atoms, and its images lie 11.0 Å apart. In that cell, at one mean-value k-point, away from Γ, VASP relaxed two starting distortions with PBEsol, in which none bound the hole, and then the likeliest of them with r²SCAN. In r²SCAN, at that k-point, the undistorted cell's highest filled orbital is 89% on Se and 11% on Be, counting only what lies within spheres about the atoms.", "No self-trapped hole was found. From the likeliest starting structure it spread too far to count as localised in both functionals, even when the forces that it exerts on the atoms were artificially increased. So the trapping energy is given as 0. A large polaron, wider than the cell, isn't ruled out."]}, "run_times": {"this_property": ["Our DFT code, r²SCAN single point (2 atoms, 7×7×7 k-mesh): 6 s on 4 vCPUs (Intel Xeon).", "Our DFT code, r²SCAN DFPT Γ-point phonons, permittivity and Born charges with their ground state (2 atoms, 7×7×7 k-mesh, 7×7×7 k-mesh for the density and further k-points of its own for the field's response): 4 s on 4 vCPUs (AMD EPYC)."]}}